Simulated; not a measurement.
{"formula": "Sc2S3", "space_group": "Fddd", "property": "surface energy and band edges", "of": {"face": "(0 0 1)", "termination": "ScS2, with Sc2S2 at 1.80 Å beneath it as cut"}, "method": {"name": "r²SCAN on a slab, with HSE06 for the band edges that are marked so", "program": "dft", "known_error": "In our tests on ten faces, ionisation energies were on average 0.4 eV off in HSE06 and 0.8 in r²SCAN, and up to 1.1 and 1.7 too low (MgO), and seven faces' affinities 0.3 and 0.4 eV off on average, and up to 0.9 and 1.2; the surface energy is untested."}, "notes": ["The cut breaks 10.4 Sc–S (2.61 Å) bonds per nm², for the two new faces together.", "The slab is bare and stoichiometric. A learned potential (PET-OMat) chose its cut and starting positions, from which r²SCAN relaxed it, with its middle held. A reconstruction may have been missed.", "The remaining notes are on the crystal's structure and ground state.", "The gap in r²SCAN is typically 20 to 30% too narrow, by our tests."], "structure": {"origin_choice": 2, "cell": {"a": 7.413, "b": 10.42, "c": 22.12}, "sites": [["Sc", "16g", 0.125, 0.125, 0.0414], ["Sc", "16g", 0.125, 0.125, 0.3774], ["S", "16e", 0.3653, 0.125, 0.125], ["S", "32h", 0.1166, 0.3702, 0.2056]], "relaxed_in": "r²SCAN", "starting_structure": "a calculated one from the Materials Project", "slab": {"atoms": 40, "thickness_A": 22.1, "surface_cell": {"a": 6.39, "b": 6.39, "gamma": 109.1}}}, "values": {"surface_energy_J_per_m2": 0.6, "ionisation_energy_eV": 5.54, "electron_affinity_eV": 4.16, "ionisation_energy_hse06_eV": 5.86, "electron_affinity_hse06_eV": 3.87, "gap_at_face_eV": 1.38, "tensile_surface_stress_averaged_over_directions_N_per_m": 0.1, "outer_atoms_move_out_from_slab_middle_A": {"S": 0.04, "Sc": -0.25}}, "ground_state": {"method": "r²SCAN", "program": "dft", "energy_above_hull_meV_per_atom": 0, "magnetic_order": "none"}, "run_times": {"this_property": ["The learned potential PET-OMat, first guess at the structure, which DFT may not use (20 atoms): 11 s on 4 vCPUs (AMD EPYC).", "The learned potential PET-OMat, screening and relaxations of candidate slabs, 3 runs (at most 128 atoms): from 27 s (1 face) to 5.7 min (15 faces) on 16 vCPUs, summing to 7.3 min.", "r²SCAN relaxation in a fixed cell, 6 runs (cell with vacuum): from 35 s (40 atoms, 6 k-points, 3 steps) to 7.5 min (120 atoms, 4 k-points, 4 steps) on 16 vCPUs, summing to 17 min.", "r²SCAN single point, 6 runs (cell with vacuum): from 16 s (40 atoms, 16 k-points) to 91 s (120 atoms, 4 k-points) on 16 vCPUs, summing to 3.6 min.", "r²SCAN single point, 6 runs: from 9 s (20 atoms, 4 k-points, cell with vacuum) to 37 s (40 atoms, 4 k-points, cell with vacuum) on 4 vCPUs (AMD EPYC), summing to 2.0 min.", "r²SCAN single point with band energies, 3 runs (cell with vacuum): from 52 s (60 atoms, 6 k-points, bands at 17 k-points) to 10 min (120 atoms, 4 k-points, bands at 12 k-points) on 16 vCPUs, summing to 12 min.", "r²SCAN single point with band energies, 2 runs (20 atoms, bands at 1 k-point): 9 s (25 k-points) and 15 s (48 k-points) on 4 vCPUs (AMD EPYC).", "HSE06 single point, 2 runs: 18 min (20 atoms, 48 k-points) and 91 min (80 atoms, 2 k-points, cell with vacuum) on 32 vCPUs.", "HSE06 single point, 2 runs (4 k-points, cell with vacuum): 66 s (20 atoms) and 8.7 min (40 atoms) on 16 vCPUs.", "Together these used 71 vCPU-hours.", "These runs were for 3 cuts of its faces together."]}}